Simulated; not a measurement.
{"formula": "Ba7Pd5", "space_group": "C2/m", "property": "relaxed structure and formation energy", "method": {"name": "r²SCAN", "program": "dft", "known_error": "On alloys and other crystals with few anions or none in our tests, it missed measured formation enthalpies by 0.05 eV per atom and volumes by 1.5% on average. Its competing phases and elements may have used any of our builds. Put on one zero, their energies agreed within 0.13 meV per atom in nine of ten, but about one magnetic run in fifty ended in another state."}, "notes": ["A learned potential took the relaxation's first steps, and DFT finished it. No distortion of lower symmetry was looked for, except any that an order of spins or orbitals brings, so the crystal may be unstable against one.", "The hull is built from a list of measured and predicted phases of these elements, in the same method. Most of those were relaxed by a learned potential and then loosely by DFT, which in a few left the potential's cell as it was.", "In our tests the cohesive energies of 22 transition metals missed by 0.4 eV per atom on average, and a compound carries its elements' errors in proportion.", "The states at the Fermi level are averaged over about 0.1 eV.", "A label such as Ba1 counts that element's sites, in the structure's order.", "The formation energy is relative to bcc Ba and fcc Pd (ferromagnetic in r²SCAN, unlike the real metal; the moments lower that metal by about 10 meV per Pd atom).", "Our list of phases has no other structure of this formula, so none was compared."], "values": {"formation_energy_eV_per_atom": -0.482, "energy_above_hull_meV_per_atom": 38, "cohesive_energy_eV_per_atom": 3.38, "band_gap_eV": 0.0, "states_at_fermi_level_per_eV_per_atom": 0.5, "unenhanced_sommerfeld_coefficient_mJ_per_K2_per_mol_of_atoms": 1.17, "density_g_per_cm3": 5.61, "volume_Å3_per_atom": 36.84, "magnetic_order": "none", "dimensions_of_bonding": 3, "is_polar": false, "nearest_neighbours_Å": {"Ba–Pd": 3.14}, "neighbours": {"Ba1 and Ba4": "4 Pd at 3.14 to 3.19 Å", "Ba2": "5 Pd (2 at 3.18, 2 at 3.37 and 1 at 3.47 Å) and 5 Ba (1 at 4.03, 2 at 4.14 and 2 at 4.23 Å)", "Ba3": "5 Pd (1 at 3.16, 2 at 3.20 and 2 at 3.54 Å) and 1 Ba at 4.03 Å", "Pd1 and Pd3": "6 Ba at 3.14 to 3.20 Å [octahedron, angles 84 to 96°]", "Pd2": "7 Ba at 3.19 to 3.54 Å"}, "lowest_mixture_of_other_formulas": [{"formula": "BaPd", "space_group": "P6_3/mmc", "share_of_atoms": 0.5, "formation_energy_eV_per_atom": -0.589, "structure_is_from": "the Materials Project"}, {"formula": "Ba2Pd", "space_group": "R3m", "share_of_atoms": 0.5, "formation_energy_eV_per_atom": -0.452, "structure_is_from": "OQMD"}], "energy_above_that_mixture_meV_per_atom": 38}, "structure": {"cell": {"a": 15.04, "b": 4.475, "c": 13.631, "beta": 105.46}, "sites": [["Ba", "2a", 0, 0, 0], ["Ba", "4i", 0.1555, 0, 0.5513], ["Ba", "4i", 0.2398, 0, 0.8579], ["Ba", "4i", 0.4618, 0, 0.7155], ["Pd", "2d", 0, 0.5, 0.5], ["Pd", "4i", 0.1938, 0, 0.3114], ["Pd", "4i", 0.3839, 0, 0.0742]], "relaxed_in": "r²SCAN", "before_relaxation": {"source": "a calculated one from the Alexandria database", "space_group": "C2/m", "cell": {"a": 15.124, "b": 4.521, "c": 13.821, "beta": 105.24}, "sites": [["Ba", "2a", 0, 0, 0], ["Ba", "4i", 0.1559, 0, 0.5511], ["Ba", "4i", 0.2412, 0, 0.8577], ["Ba", "4i", 0.4635, 0, 0.7153], ["Pd", "2d", 0, 0.5, 0.5], ["Pd", "4i", 0.1948, 0, 0.3115], ["Pd", "4i", 0.3832, 0, 0.0748]]}}, "notes_on_the_results": {"notes": ["The relaxed crystal is itself among the listed phases, one from Alexandria.", "No lower state came from starting with parallel spins."]}, "run_times": {"relaxation_and_ground_state": ["The learned potential PET-MAD, first guess at the structure, which DFT may not use (12 atoms): 14 s on 4 vCPUs (AMD EPYC).", "r²SCAN single point, 2 runs (12 atoms): 19 s (80 k-points, light settings) and 32 s (36 k-points, spin-polarised) on 4 vCPUs (AMD EPYC).", "r²SCAN single point, 2 runs (12 atoms, 80 k-points, spin-polarised, light settings): 10 to 17 s each on 16 vCPUs (AMD EPYC).", "r²SCAN relaxation, 2 runs (12 atoms): 23 s (108 k-points, 5 steps) and 24 s (225 k-points, 3 steps) on 16 vCPUs (AMD EPYC).", "r²SCAN single point with band energies (12 atoms, 120 k-points, bands at 168 k-points): 30 s on 16 vCPUs (AMD EPYC).", "Together these used 32 vCPU-minutes."]}}